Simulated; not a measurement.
{"formula": "Hg2SnF8", "space_group": "C2/m", "property": "relaxed structure and formation energy", "method": {"name": "r²SCAN", "program": "our DFT code", "known_error": "On oxides and halides in our tests, it missed measured formation enthalpies by 0.07 eV per atom and volumes by 1% on average. Its competing phases and elements may have used any of our builds. Put on one zero, their energies agreed within 0.13 meV per atom in nine of ten, but about one magnetic run in fifty ended in another state."}, "notes": ["A learned potential took the relaxation's first steps, and DFT finished it. No distortion of lower symmetry was looked for, except any that an order of spins or orbitals brings, so the crystal may be unstable against one.", "The values with spin–orbit coupling rest on a further run, with no atom moved. All the others leave it out. In our tests on six compounds, our DFT code and VASP differed by 0.01 eV per atom on average in the coupling's effect on the formation energy.", "The hull is built from a list of measured and predicted phases of these elements, in the same method. Most of those were relaxed by a learned potential and then loosely by DFT, which in a few left the potential's cell as it was.", "A label such as F1 counts that element's sites, in the structure's order.", "Our list of phases has no other structure of this formula, so none was compared.", "The gap of a halide in r²SCAN is typically 25 to 35% too narrow, by our tests.", "With spin–orbit coupling a gap in r²SCAN is usually too narrow, so it needn't be nearer the real one than the gap without."], "structure": {"cell": {"a": 9.487, "b": 7.536, "c": 4.668, "beta": 108.27}, "sites": [["Hg", "4i", 0.3437, 0, 0.6408], ["Sn", "2a", 0, 0, 0], ["F", "4i", 0.1257, 0, 0.7371], ["F", "4i", 0.4101, 0, 0.201], ["F", "8j", 0.1348, 0.1812, 0.2495]], "relaxed_in": "r²SCAN", "before_relaxation": {"source": "a calculated one from the Alexandria database", "space_group": "C2/m", "cell": {"a": 9.613, "b": 7.699, "c": 4.784, "beta": 107.83}, "sites": [["Hg", "4i", 0.3446, 0, 0.6451], ["Sn", "2a", 0, 0, 0], ["F", "4i", 0.1267, 0, 0.7377], ["F", "4i", 0.4114, 0, 0.2061], ["F", "8j", 0.1336, 0.18, 0.2477]]}}, "values": {"formation_energy_eV_per_atom": -2.106, "energy_above_hull_meV_per_atom": 6, "cohesive_energy_eV_per_atom": 3.13, "band_gap_eV": 2.11, "gap_is_direct": false, "least_direct_gap_eV": 2.51, "density_g_per_cm3": 7.04, "volume_Å3_per_atom": 14.41, "magnetic_order": "none", "formation_energy_with_spin_orbit_eV_per_atom": -2.091, "band_gap_with_spin_orbit_eV": 1.99, "least_direct_gap_with_spin_orbit_eV": 2.34, "dimensions_of_bonding": 3, "is_polar": false, "nearest_neighbours_Å": {"Sn–F": 1.96, "Hg–F": 2.22}, "neighbours": {"Hg": "8 F at 2.22 to 2.62 Å [HgF₈ triangular dodecahedron]", "Sn": "6 F (2 at 1.96 and 4 at 1.98 Å) [SnF₆ octahedron]", "F1": "1 Sn at 1.96 Å and 1 Hg at 2.25 Å (Sn–F–Hg 154°)", "F2": "3 Hg (1 at 2.22, 1 at 2.33 and 1 at 2.49 Å)", "F3": "1 Sn at 1.98 Å and 2 Hg at 2.45 and 2.62 Å"}, "shortest_distances_of_other_pairs_Å": {"Hg–Hg": 3.6, "Hg–Sn": 3.67}, "lowest_mixture_of_other_formulas": [{"formula": "HgSnF6", "space_group": "R-3", "share_of_atoms": 0.727, "formation_energy_eV_per_atom": -2.299, "structure_is_from": "the Materials Project"}, {"formula": "HgF2", "space_group": "Fm-3m", "share_of_atoms": 0.273, "formation_energy_eV_per_atom": -1.614, "structure_is_from": "the Materials Project"}], "energy_above_that_mixture_meV_per_atom": 6}, "notes_on_the_results": {"notes": ["Through its 8 F, Hg shares edges with 4 Hg and 1 Sn, and corners with 2 Hg and 3 Sn. Through its 6 F, Sn shares edges with 2 Hg, and corners with 6 Hg.", "The formation energy is relative to solid Hg, grey Sn and F₂ molecules.", "The relaxed crystal is itself among the listed phases, one from Alexandria.", "No moments survive from a start with parallel spins.", "The band gap is indirect, from a point near k = (0.12, 0.04, 0.34) to Γ. The least direct gap lies at Γ. Here k is in the reciprocal axes of the conventional cell."]}, "run_times": {"relaxation_and_ground_state": ["The learned potential PET-MAD, first guess at the structure, which DFT may not use (11 atoms): 9 s on 4 vCPUs (Intel Xeon).", "Our DFT code, r²SCAN single point, 2 runs (11 atoms): 11 s (60 k-points, spin-polarised) and 11 s (45 k-points) on 4 vCPUs.", "Our DFT code, r²SCAN relaxation (11 atoms, 60 k-points, 7 steps): 11 s on 4 vCPUs (AMD EPYC).", "Our DFT code, r²SCAN relaxation (11 atoms, 256 k-points, 2 steps): 5 s on 16 vCPUs (AMD EPYC).", "Our DFT code, r²SCAN single point with band energies (11 atoms, 60 k-points, bands at 118 k-points): 8 s on 16 vCPUs (Intel Xeon).", "Our DFT code, r²SCAN single point with band energies (11 atoms, 60 k-points, bands at 31 k-points): 7 s on 4 vCPUs (AMD EPYC).", "Our DFT code, r²SCAN+SOC single point with band energies, 2 runs (11 atoms, 45 k-points): 7 s (with a search for the band edges over many further k-points) and 9 s (bands at 13 k-points) on 16 vCPUs (Intel Xeon).", "Together these used 11 vCPU-minutes."]}}